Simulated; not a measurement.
{"formula": "HoCu4Ag", "space_group": "F-43m", "property": "surface energy and work function", "of": {"face": "(1 1 0)", "terminations": ["2 Cu, with HoCu2Ag at 1.25 Å beneath it as cut", "HoCu2Ag, with 2 Cu at 1.25 Å beneath it as cut"]}, "method": {"name": "r²SCAN on a slab", "program": "our DFT code", "known_error": "In our r²SCAN tests, work functions were 0.2 eV too low on average and up to 0.7 (37 faces of 16 crystals), and five elements' mean surface energies within 21% of measurement; compounds' are untested."}, "notes": ["The surface stress is rough: in our test on one face of a metal, it went from 0.8 to 1.9 N/m with the mesh and the thickness.", "The cut breaks 19.9 Cu–Ag (2.92 Å), 19.9 Ho–Cu (2.93 Å), 17.1 Cu–Cu (2.47 to 2.51 Å) and 5.7 Ho–Ag (3.05 Å) bonds per nm², for the two new faces together.", "The slab's two sides differ, so its energy and stress are their means, and any pair of numbers is in the order of the terminations.", "The slab is bare and stoichiometric. A learned potential (PET-OMat) chose its cut and starting positions, from which r²SCAN relaxed it, with its middle held. A reconstruction may have been missed, and no other thickness was tried.", "The remaining notes are on the crystal's structure and ground state.", "Ho is calculated as trivalent, with its 4f electrons held in the core, so their moment and levels are left out. Its PAW file is pslibrary's, regenerated with an added f projector that was set by agreement with VASP."], "structure": {"cell": {"a": 7.054}, "sites": [["Ho", "4a", 0, 0, 0], ["Cu", "16e", 0.624, 0.624, 0.624], ["Ag", "4c", 0.25, 0.25, 0.25]], "relaxed_in": "r²SCAN", "starting_structure": "a calculated one from the Materials Project", "slab": {"atoms": 30, "thickness_A": 12.5, "surface_cell": {"a": 4.99, "b": 7.05, "gamma": 90.0}}}, "values": {"mean_surface_energy_J_per_m2": 1.66, "work_function_eV": [4.3, 3.4], "mean_tensile_surface_stress_averaged_over_directions_N_per_m": 0.9, "outer_atoms_move_out_from_slab_middle_A": [{"Cu": -0.12}, {"Cu": -0.12, "Ag": -0.2, "Ho": -0.09}]}, "ground_state": {"method": "r²SCAN", "program": "our DFT code", "energy_above_hull_meV_per_atom": 0, "magnetic_order_without_4f_moments": "none"}, "notes_on_the_results": {"notes": ["Another cut of this face gives 1.66 J/m²."]}, "run_times": {"this_property": ["The learned potential PET-OMat, first guess at the structure, which DFT may not use (6 atoms): 10 s on 4 vCPUs (AMD EPYC).", "The learned potential PET-OMat, screening and relaxations of candidate slabs, 3 runs (at most 112 atoms): from 39 s (1 face) to 98 s (7 faces) on 16 vCPUs (Intel Xeon), summing to 3.1 min.", "Our DFT code, r²SCAN relaxation in a fixed cell, 7 runs (cell with vacuum, 4 steps): from 23 s (24 atoms, 64 k-points) to 1.9 min (48 atoms, 32 k-points) on 16 vCPUs, summing to 6.4 min.", "Our DFT code, r²SCAN single point, 9 runs: from 29 s (24 atoms, 121 k-points, cell with vacuum) to 2.8 min (48 atoms, 66 k-points, cell with vacuum) on 16 vCPUs, summing to 13 min.", "Our DFT code, r²SCAN single point, 3 runs (6 atoms): from 71 s (1,936 k-points) to 2.6 min (2,288 k-points) on 4 vCPUs (AMD EPYC), summing to 5.2 min.", "Together these used 6.4 vCPU-hours.", "These runs were for 7 cuts of its faces together."]}}